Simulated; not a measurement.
{"formula": "ScCo6Al5", "space_group": "Cmmm", "property": "surface energy and work function", "of": {"face": "(0 2 1)", "termination": "half a plane of Sc, with Co at 0.35 Å beneath it as cut"}, "method": {"name": "r²SCAN on a slab", "program": "dft", "known_error": "In our r²SCAN tests on four faces of Fe and Ni, work functions were 0.25 to 1.0 eV too low, and Fe's mean surface energy matched measurement; other magnets' are untested."}, "notes": ["The slab was started in the crystal's magnetic order, and no other was tried at the face.", "The surface stress is rough: in our test on one face of a metal, it went from 0.8 to 1.9 N/m with the mesh and the thickness.", "The moments are sizes, for each element's outermost atoms, however deep those lie. Each is within a sphere whose radius is about 0.4 of its atom's shortest bond, so a change in that bond at the face changes the value by that alone.", "The cut leaves half of one plane on each side, and a face that ends in a whole plane can have very different values.", "The cut breaks 29.1 Co–Al (2.45 to 2.55 Å), 11.6 Co–Co (2.78 to 2.89 Å), 11.6 Sc–Co (2.53 to 2.56 Å), 8.7 Al–Al (2.87 Å) and 8.7 Sc–Al (2.87 to 2.94 Å) bonds per nm², for the two new faces together.", "The slab is bare and stoichiometric. A learned potential (PET-OMat) chose its cut and starting positions, from which r²SCAN relaxed it. A reconstruction may have been missed, and no other thickness was tried.", "The remaining notes are on the crystal's structure and ground state.", "r²SCAN puts the magnetic metals Cr, Fe and Co too low in energy beside many of their compounds, so one that has been made can seem unstable, most of all where that element is among its competing phases.", "r²SCAN can give a metal moments that are too large, or that the real one lacks, and can choose the wrong order."], "caution": "The crystal's structure or ground state is in some doubt; see the notes after the results.", "structure": {"cell": {"a": 4.091, "b": 12.275, "c": 5.733}, "sites": [["Sc", "2a", 0, 0, 0], ["Co", "4l", 0, 0.5, 0.2609], ["Co", "8n", 0, 0.1702, 0.2572], ["Al", "2d", 0, 0, 0.5], ["Al", "4i", 0, 0.3314, 0], ["Al", "4j", 0, 0.3347, 0.5]], "relaxed_in": "r²SCAN", "starting_structure": "a calculated one from the Alexandria database", "slab": {"atoms": 72, "thickness_A": 12.6, "surface_cell": {"a": 8.18, "b": 8.68, "gamma": 104.7}}}, "values": {"surface_energy_J_per_m2": 2.49, "work_function_eV": 3.65, "tensile_surface_stress_averaged_over_directions_N_per_m": 1.8, "outer_atoms_move_out_from_slab_middle_A": {"Sc": 0.06}, "moment_within_spheres_of_topmost_atoms_μB": {"Co": {"least": 1.53, "greatest": 1.84}}, "their_moment_within_spheres_in_the_crystal_μB": {"Co": 0.66}}, "ground_state": {"method": "r²SCAN", "program": "dft", "energy_above_hull_meV_per_atom": 21, "magnetic_order": "antiferromagnetic"}, "notes_on_the_results": {"notes": ["Another cut of this face gives 2.4 J/m², as the mean of its two sides.", "The remaining notes are on the crystal's structure and ground state.", "In its magnetic order, a distortion strains the crystal by up to 1.4%, which is averaged out in the structure that is given."]}, "run_times": {"this_property": ["The learned potential PET-OMat, first guess at the structure, which DFT may not use (24 atoms): 7 s on 4 vCPUs (Intel Xeon).", "The learned potential PET-OMat, screening and relaxations of candidate slabs, 4 runs: from 32 s (at most 96 atoms, 1 face) to 6.6 min (at most 96 atoms, 9 faces) on 16 vCPUs, summing to 9.1 min.", "r²SCAN relaxation in a fixed cell, 5 runs (spin-polarised, cell with vacuum): from 4.1 min (48 atoms, 36 k-points, 4 steps) to 17 min (72 atoms, 25 k-points, 8 steps) on 16 vCPUs, summing to 58 min.", "r²SCAN single point, 8 runs (spin-polarised): from 2.0 min (24 atoms, 704 k-points) to 8.0 min (72 atoms, 49 k-points, cell with vacuum) on 16 vCPUs, summing to 40 min.", "Together these used 29 vCPU-hours.", "These runs were for 5 cuts of its faces together."]}}